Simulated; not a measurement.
{"formula": "La2O3", "space_group": "R-3", "property": "Bader charges", "method": {"name": "r²SCAN, with Bader's analysis of the density", "program": "our DFT code", "known_error": "In our tests on over 100 crystals, our DFT code's and VASP's mean charges of an element differed by 0.01 e in the median, and by about 0.3 e at most, in perchlorates, where our DFT code's match a calculation with all the electrons."}, "notes": ["A Bader charge is not an oxidation state: in a salt it's usually smaller, and in an alloy it also counts how the atoms share the space.", "Our own script averages the atoms' charges, and gives any maximum of the density on a bond between two like atoms of a non-metal or metalloid to those atoms.", "The remaining notes are on the crystal's structure and ground state.", "The gap in r²SCAN is typically 20 to 30% too narrow, by our tests."], "structure": {"cell": {"a": 6.272, "c": 16.626}, "sites": [["La", "3a", 0, 0, 0], ["La", "3b", 0, 0, 0.5], ["La", "6c", 0, 0, 0.2084], ["O", "18f", 0.019, 0.2979, 0.0986]], "relaxed_in": "r²SCAN", "starting_structure": "a calculated one from the Alexandria database"}, "values": {"mean_charges_e": {"La": 2.1, "O": -1.4}, "mean_basin_volumes_Å3": {"La": 20.5, "O": 17.8}}, "ground_state": {"method": "r²SCAN", "program": "our DFT code", "energy_above_hull_meV_per_atom": 102, "magnetic_order": "none"}, "notes_on_the_results": {"notes": ["The remaining notes are on the crystal's structure and ground state.", "The crystal lies 102 meV per atom above another structure of this formula, one from the Materials Project in space group P-3m1."]}, "run_times": {"this_property": ["Our DFT code, r²SCAN single point with Bader charges (10 atoms, 6×6×6 k-mesh): 16 s on 4 vCPUs (AMD EPYC)."]}}